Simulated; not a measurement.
{"formula": "Sr2VS4", "space_group": "P2_1/m", "property": "dielectric response", "method": {"name": "r²SCAN+rVV10 finite displacements for the vibrations and the Born charges, by forces and Berry phases, and HSE06 perturbation theory for the electronic permittivity, at 0 K, in its magnetic order and averaged over that order's domains", "program": "dft", "known_error": "In our tests of this method on magnetic insulators in which HSE06 gave a value, most of them with a U, the electronic permittivity was typically 5% from the measured one (12 crystals, whose mean errors reached 10%), and the static one typically 7% (15, many measured at room temperature, whose mean errors reached 21%)."}, "notes": ["Perturbation theory here doesn't take r²SCAN with spin, so the electronic permittivity is HSE06's, on the same structure.", "The indices and the reflectance, at normal incidence, hold well below the gap and above the vibrations, and the polarisability is by Clausius and Mossotti's relation. A single permittivity is a mean over directions, and the single index and the reflectance follow from the mean electronic permittivity. The principal indices are listed lowest first, and the birefringence is their spread.", "Tensors have x along a and y in the plane of a and b, and a Born tensor is that of the atom at its site's listed position, with a row for each direction of the field. An element's sites are numbered in the structure's order.", "The listed frequencies are harmonic, at Γ and transverse, with each degenerate set given once. Stability away from Γ wasn't calculated.", "The remaining notes are on the crystal's structure and ground state.", "Without a U, the gap in r²SCAN+rVV10 of a compound with moments on an open d shell can be several times too narrow.", "r²SCAN+rVV10 can choose the wrong magnetic order, or give one to a crystal that really has none."], "caution": "Some of these results are doubtful; see the notes after them.", "values": {"static_permittivity": null, "electronic_permittivity": 5.3, "ionic_permittivity": null, "refractive_index": 2.3, "principal_refractive_indices": [2.236, 2.272, 2.398], "birefringence": 0.162, "reflectance_below_the_gap": 0.156, "electronic_polarisability_Å3_per_formula_unit": 24.3, "static_permittivity_tensor": null, "electronic_permittivity_tensor": [[5.71, 0, 0.17], [0, 5.16, 0], [0.17, 0, 5.04]], "born_charges_e": [{"site": "Sr1", "mean": 2.24, "tensor": [[2.8, 0, -0.79], [0, 2.34, 0], [0.02, 0, 1.57]]}, {"site": "Sr2", "mean": 2.83, "tensor": [[2.44, 0, 0.6], [0, 2.48, 0], [-0.12, 0, 3.56]]}, {"site": "V", "mean": 3.05, "tensor": [[4.18, 0, 0.48], [0, 2.32, 0], [0.37, 0, 2.64]]}, {"site": "S1", "mean": -2.24, "tensor": [[-3.33, 0, 0.98], [0, -1.31, 0], [1.01, 0, -2.08]]}, {"site": "S2", "mean": -2.0, "tensor": [[-1.76, 0, -0.74], [0, -1.42, 0], [-0.83, 0, -2.81]]}, {"site": "S3", "mean": -1.94, "tensor": [[-2.16, 0.09, -0.26], [0.36, -2.2, 0.17], [-0.22, 0.1, -1.45]]}], "infrared_active_frequencies_cm-1": [30, 64, 100, 106, 124, 139, 147, 148, 161, 171, 183, 183, 212, 249, 389, 425, 444, 468], "permittivity_that_each_adds": null, "other_optical_frequencies_cm-1": [47, 74, 82, 88, 99, 100, 116, 116, 141, 154, 155, 156, 179, 186, 201, 227, 244, 395, 431, 443, 462], "highest_polar_longitudinal_frequency_cm-1": 501}, "structure": {"cell": {"a": 6.691, "b": 6.59, "c": 8.238, "beta": 108.25}, "sites": [["Sr", "2e", 0.2157, 0.25, 0.0496], ["Sr", "2e", 0.2687, 0.25, 0.5687], ["V", "2e", 0.7677, 0.25, 0.1981], ["S", "2e", 0.5789, 0.25, 0.3739], ["S", "2e", 0.6027, 0.25, 0.923], ["S", "4f", 0.0037, 0.0013, 0.7387]], "relaxed_in": "r²SCAN+rVV10", "starting_structure": "a calculated one from the Alexandria database"}, "ground_state": {"method": "r²SCAN+rVV10", "program": "dft", "energy_above_hull_meV_per_atom": 51, "magnetic_order": "antiferromagnetic"}, "notes_on_the_results": {"notes": ["The static permittivity is too unsure to count as a result. A polar vibration, at 30 cm⁻¹, is too near zero to tell whether the crystal would distort, since for such a vibration a real frequency under 40 cm⁻¹ can't be told from an imaginary one. As calculated, the static permittivity would be 57.4 along b, and from 9.53 to 14.2 in the plane of a and c, with a mean of 27.1. The polar vibrations' mean frequency, weighted by what each adds and taken over inverse squares, is only roughly 34 cm⁻¹.", "The lowest optical vibration's kinetic energy is 68% S and 29% Sr, and the highest one's 50% S and 49% V.", "Where the gap without exact exchange is narrow or closed, as it is here, HSE06's electronic permittivity can be far off.", "The structure's symmetry forbids piezoelectricity.", "For comparison, the crystal was relaxed again and calculated wholly in PBEsol, with a U of 2.4 eV on V, without dispersion forces. Its volume there is 1.9% smaller. Its gap on the k-mesh is then 0.81 eV. That gives a mean electronic permittivity of 6.64 and no firm static one, with the lowest vibration at 12 cm⁻¹. That relaxation, and any run in PBEsol with phonons or Berry phases, count in this record's times, but not in its values.", "The remaining notes are on the crystal's structure and ground state.", "In its magnetic order, a distortion strains the crystal by up to 0.5% and shifts atoms by up to 0.04 Å, which is averaged out in the structure that is given."]}, "run_times": {"this_property": ["r²SCAN+rVV10 finite-difference Γ-point phonons with their ground state (28 atoms, 72 k-points, spin-polarised): 65 min on 16 vCPUs (Intel Xeon).", "r²SCAN+rVV10 single point with Berry-phase polarisation, 43 runs (28 atoms, 96 k-points, spin-polarised): 32 s to 4.9 min each on 16 vCPUs, summing to 2.3 h.", "HSE06 single point (28 atoms, 12 k-points, spin-polarised): 85 s on 16 vCPUs (Intel Xeon).", "HSE06 DFPT permittivity and Born charges with their ground state (28 atoms, 12 k-points, further k-points of its own for the field's response, spin-polarised): 31 min on 32 vCPUs (Intel Xeon).", "PBEsol+U single point, 4 runs (28 atoms, spin-polarised): from 9 s (18 k-points) to 83 s (96 k-points) on 16 vCPUs (Intel Xeon), summing to 2.5 min.", "PBEsol+U search for the lowest filling of the orbitals (28 atoms, 6 k-points, spin-polarised, light settings): 3.4 min on 4 vCPUs (Intel Xeon).", "PBEsol+U relaxation (28 atoms, 40 k-points, spin-polarised, 6 steps): 33 s on 16 vCPUs (Intel Xeon).", "PBEsol+U single point with band energies, 3 runs (28 atoms, 72 k-points, spin-polarised): from 57 s (bands at 39 k-points) to 2.4 min (bands at 115 k-points) on 16 vCPUs (Intel Xeon), summing to 4.6 min.", "PBEsol+U DFPT Γ-point phonons, permittivity and Born charges with their ground state (28 atoms, 45 k-points, 96-point k-mesh for the field's response in a reduced basis, spin-polarised): 2.1 h on 32 vCPUs (Intel Xeon).", "Together these used 140 vCPU-hours."]}}